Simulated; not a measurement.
{"formula": "Y2O3", "space_group": "Ia-3", "property": "point defect", "of": {"defect": "O vacancy"}, "method": {"name": "HSE06 supercell at one k-point, with the atoms relaxed from where r²SCAN left them after a search in PBEsol, and corrected for its size", "program": "VASP 6.6.1, with our DFT code for the band gap and the permittivities, and pydefect 0.10.1 for the correction", "known_error": "Seven anion vacancies' levels were 0.5 eV from measured ones on average; those tests had no relaxation in the hybrid."}, "notes": ["The remaining notes are on the crystal's structure and ground state.", "The gap in r²SCAN is typically 20 to 30% too narrow, by our tests."], "caution": "Some of these results are doubtful; see the notes after them.", "values": {"host_band_gap_eV": 5.65, "stable_charges": [2, 1, 0, -1], "transition_levels": [{"charges": "+2/+1", "above_valence_band_eV": 3.09, "below_conduction_band_eV": 2.56}, {"charges": "+1/0", "above_valence_band_eV": 4.18, "below_conduction_band_eV": 1.47}, {"charges": "0/-1", "above_valence_band_eV": 5.37, "below_conduction_band_eV": 0.28}], "capture_of_a_carrier": {"charge_before": 1, "captures": "hole", "zero_phonon_line_eV": 3.09, "relaxation_energy_eV": 1.05, "mean_phonon_energy_meV": 50, "huang_rhys_factor": 21.0, "classical_barrier_to_nonradiative_capture_eV": 0.99, "emission_peak_if_radiative_eV": 2.04, "emission_width_at_300_K_eV": 0.62}}, "structure": {"cell": {"a": 10.61}, "sites": [["Y", "8a", 0, 0, 0], ["Y", "24d", 0.2826, 0, 0.25], ["O", "48e", 0.0983, 0.1408, 0.6299]], "relaxed_in": "r²SCAN", "starting_structure": "a measured one from the Crystallography Open Database"}, "ground_state": {"method": "r²SCAN", "program": "our DFT code", "energy_above_hull_meV_per_atom": 0, "magnetic_order": "none"}, "notes_on_the_results": {"notes": ["Charges from +2 to −4 were calculated, in a supercell of 80 atoms whose images lie 10.6 Å apart. There, at one mean-value k-point, away from Γ, VASP relaxed 15 defect structures with PBEsol, and then, with r²SCAN, the best at each charge that the defect held. A relaxation stops, often at its first step in the second functional, once it is predicted to gain under 4 meV more in the first or 8 meV in the second, and that gain is counted. One that runs out of steps may have up to 50 meV left. The size correction (after Kumagai and Oba) uses a static permittivity of 12.8.", "VASP then relaxed the perfect cell and seven of the defect's structures in HSE06, on the same lattice. The perfect cell's atoms moved by up to 0.01 Å, which gained 0.01 eV, and the defect's structures were given the same moves beforehand. The valence-band top is the perfect cell's highest level, moved by r²SCAN's step from its k-point to the true top, and the gap of 5.7 eV is HSE06's by our DFT code.", "With r²SCAN, VASP also ran the states that are stable or nearly so in a larger supercell, of 160 atoms whose images lie 15.0 Å apart, but at a charge of −3, a carrier that was held in the first cell didn't stay localised there. So they all keep the first cell's energies, of which that state's is less sure than usual.", "As the Fermi level rises through the gap, the defect's charge goes from +2 to +1, then 0, then −1. (+2/+1) lies 3.09 eV above the valence-band top and 2.56 eV below the conduction-band bottom. (+1/0) lies 4.18 eV above the valence-band top and 1.47 eV below the conduction-band bottom. (0/−1) lies 5.37 eV above the valence-band top and 0.28 eV below the conduction-band bottom.", "Counting from the valence-band top, the study from r²SCAN's energies, in the same gap, has (+2/+1) at 3.00 eV; (+1/0) at 4.19 eV; (0/−1) at 5.28 eV; (−1/−2) at 5.59 eV.", "At a charge of +2, its 4 nearest Y (at first 2.25 to 2.33 Å away) move about 0.25 Å outwards. At a charge of +1, with one unpaired electron and 77% of the atoms' spin on four Y, its 4 nearest Y (at first 2.25 to 2.33 Å away) move about 0.15 Å outwards. At a charge of 0, its 4 nearest Y (at first 2.25 to 2.33 Å away) move about 0.05 Å outwards. At a charge of −1, with one unpaired electron and 43% of the atoms' spin on two Y, its 4 nearest Y (at first 2.25 to 2.33 Å away) move by under 0.05 Å on average.", "The defect's own relaxation in HSE06 gained 0.01 eV at +2, 0.03 eV at +1, 0.00 eV at 0, 0.00 eV at −1, 0.01 eV at −2, 0.02 eV at −3 and 0.07 eV at −4.", "At a charge of +1 the defect can capture a hole from the valence-band top, which frees 3.09 eV. The atoms then move, by 2.6 amu^½ Å in mass-weighted distance, and give 1.05 eV to phonons, so the emission peaks at 2.04 eV. Of that relaxation, 0.37 eV is the correction for the cell's size, mostly for the ions' polarisation beyond it. The motion and its forces are only those within the cell. By the forces that set off that motion, the phonons' mean energy is 50 meV, and so the Huang–Rhys factor is 21. That makes the band 0.54 eV wide at half its height in the cold, and 0.62 eV at 300 K. The two states' parabolas cross 0.99 eV up, which is the classical barrier to capture without light. Any error in HSE06's gap passes into these energies. Stiff modes rule the phonons' mean energy, so the Huang–Rhys factor is a lower bound. In our one test, HSE06 put the emission of C in GaN 0.6 eV too low.", "In the study in r²SCAN, the last electron at a charge of −1 is bound hardly more deeply, if at all, than one that traps itself in the perfect crystal, which gains perhaps 0.41 eV with its self-interaction avoided. So it may belong or pass to the host, and that charge may not be stable. HSE06 often makes so wide a gap too narrow, by a few tenths of an eV or, in the widest, by over 2 eV, so levels may lie further from one edge or both than is given, and one just inside the true gap may be missed.", "The remaining notes are on the crystal's structure and ground state.", "Only estimates put some other structures of this formula higher, so one may still be lower. They rest partly on a stored DFT result in ABINIT's r²SCAN, shifted by a fit to the scale of our DFT code's r²SCAN, and partly on structures that a learned potential relaxed, and DFT didn't."]}, "run_times": {"this_property": ["Our DFT code, r²SCAN single point (40 atoms, 3×3×3 k-mesh): 11 s on 4 vCPUs (Intel Xeon 6975P-C).", "Our DFT code, HSE06 single point with band energies (40 atoms, 2×2×2 k-mesh, bands at 2 k-points): 1.7 min on 16 vCPUs (AMD EPYC).", "Our DFT code, r²SCAN single point with band energies (40 atoms, 32 k-points, bands at 4 k-points): 79 s on 4 vCPUs (AMD EPYC 7R43).", "Our DFT code, r²SCAN DFPT Γ-point phonons, permittivity and Born charges with their ground state (40 atoms, 3×3×3 k-mesh, further k-points of its own for the field's response): 6 s on one H100 GPU.", "pydefect, finite-size charge corrections, 32 runs: 2 to 3 s each on 4 vCPUs, summing to 69 s.", "Its runs, timed or not, include those on the perfect crystal, and the semilocal search for the defect's structures."]}}